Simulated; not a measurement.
{"formula": "Hf2Ni3PdAl2", "space_group": "P-4m2", "property": "optical response and colour of a metal", "method": {"name": "r²SCAN", "program": "dft", "known_error": "In our tests on 21 metals, its reflectance near 633 nm missed the measured one by 4 percentage points in the median, but by 19 to 28 in copper, TiN and AuAl₂, and in an earlier test by 38 in VN."}, "notes": ["The spectrum is that of independent particles, without local fields or spin–orbit coupling. The free electrons' damping isn't calculated, but taken as 0.1 eV. The transitions between bands are smeared by 0.1 eV, and their lifetimes, which would smooth peaks and dips, are left out.", "A reflectance is a flat surface's at normal incidence, and the colour is that of its mirror reflection in daylight. They and ε are means over polarisations. The film is free-standing and has that mean ε, and the sunlight is AM1.5G. The sphere is far smaller than the wavelength, and a value for a range is a mean over photon energy. The dip is the lowest clear local minimum from 390 to 750 nm, and its place is only rough.", "The lowest plasmon is taken as the first energy at which ε₁ rises through zero with an ε₂ under 2, or under 5 if that zero is sharp. The strongest peak of energy loss can lie far higher. Over 8 eV ε₁ often grazes zero, so the plasmon can be many eV wide, and another zero could have counted. Its energy hasn't been tested against measurement."], "structure": {"cell": {"a": 4.323, "c": 6.185}, "sites": [["Hf", "2g", 0, 0.5, 0.238], ["Ni", "1a", 0, 0, 0], ["Ni", "1b", 0.5, 0.5, 0], ["Ni", "1c", 0.5, 0.5, 0.5], ["Pd", "1d", 0, 0, 0.5], ["Al", "2g", 0, 0.5, 0.7547]], "relaxed_in": "r²SCAN", "starting_structure": "a calculated one from the Open Quantum Materials Database"}, "values": {"unscreened_plasma_energy_of_free_electrons_eV": 4.59, "polarisation_of_plasmon_and_onset": "none, as they are those of the mean ε", "lowest_plasmon_eV": 15.89, "interband_onset_eV": null, "reflectance_percent": {"450 nm": 41, "550 nm": 40, "633 nm": 36, "650 nm": 37}, "permittivity_at_633_nm": {"ε1": 3.3, "ε2": 9.4}, "dip_in_reflectance": {"wavelength_nm": 630, "reflectance_percent": 36}, "interband_ε2": {"0.5 eV": 41, "0.75 eV": 45, "1 eV": 34, "1.25 eV": 17, "1.5 eV": 11, "2 eV": 9.5, "3 eV": 13, "5 eV": 13}, "colour_CIELAB": {"L*": 69, "a*": -2, "b*": -2, "C*": 3}, "sunlight_absorbed_by_an_opaque_piece_percent": 46, "daylight_through_a_10_nm_film_percent": 37, "width_of_hyperbolic_range_eV": 0.0, "absorption_of_a_small_sphere_in_water_um2_per_um3": {"400 to 700 nm": 16, "700 to 1350 nm": 8.9}, "mean_interband_ε2_from_800_to_2500_nm": 29}, "ground_state": {"method": "r²SCAN", "program": "dft", "energy_above_hull_meV_per_atom": 38, "magnetic_order": "none"}, "notes_on_the_results": {"notes": ["The mean ε₁ first rises through zero at 1.80 eV, but with an ε₂ of 9.2 that is too damped to count as a plasmon. The lowest zero that is sharp, or has little loss, is the plasmon at 15.89 eV.", "Up to 8 eV, the mean ε₂ of the transitions between bands has local peaks of 13 at 2.9 eV and 14 at 4.4 eV. It is already over 1 at 0.3 eV, the lowest energy that is looked at, so no onset is given. A clear window, in which it stays under 1 just above the plasmon, is looked for only where the plasmon lies under 5 eV.", "Between 0.5 and 5 eV, a small sphere of it in water absorbs with its most prominent peak at 1.73 eV, where its cross-section for each volume is 19 μm² per μm³ and ε is −1.5 + 9.3i for the polarisation that absorbs most. By 5 eV that cross-section has risen further, to 41. The sphere's plasmon needs ε₁ near −3.5 and a small ε₂.", "From 4.71 eV to 4.85 eV, ε₁ is negative for one polarisation and positive for another. But to count as hyperbolic it has to be larger in size than ε₂ in both, and no such range is 0.05 eV wide. Within that stretch it comes nearest at 4.79 eV, where ε is −0.49 + 14i across c and 0.50 + 13i along c."]}, "run_times": {"this_property": ["r²SCAN single point with independent-particle optics (8 atoms, 490 k-points, 245-point k-mesh for the optics, 134 bands, k·p interpolation between the k-points): 88 s on 4 vCPUs (Intel Xeon)."]}}